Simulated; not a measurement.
{"formula": "Dy2O3", "space_group": "Ia-3", "property": "relaxed structure and ground state", "method": {"name": "PBE0", "program": "our DFT code", "in_general": "The crystal is relaxed with density functional theory in our DFT code, a plane-wave PAW code, using PBE0, a hybrid functional with a quarter of exact exchange, with spin. DFT starts from a learned potential's guess (PET-MAD or PET-OMat) where that lies near the starting structure, and from the starting structure too where the guess goes far. A few collinear magnetic orders are tried wherever a moment survives, and the relaxation keeps the starting symmetry unless such an order lowers it. All this is at 0 K, for perfectly ordered crystals, without zero-point energy, spin–orbit coupling, a Hubbard U or long-range dispersion forces. Here r²SCAN relaxes each crystal first and searches its magnetic orders. PBE0 then relaxes it again on a coarser k-mesh, and its energy is corrected to the usual mesh by the change that r²SCAN shows between the two. In HSE06, where we tested it, that leaves an error of about 2 meV per atom in an insulator, and up to 20 in a metal. Where both functionals give a crystal no moments and a gap of over 0.15 eV, and r²SCAN shows that the coarser mesh displaces its structure, that is corrected in the same way.", "caveats": ["Holding 4f in the core can leave false steps in formation energy against La and Lu, which keep it in the valence. We haven't measured them in PBE0. A frozen 4f shell overstates the lanthanides' contraction. In our r²SCAN tests against measured cells, insulators' volumes were typically 2% too large with Pr or Nd and 1 to 2% too small with Dy to Tm, against 0.5% too large with Y, La or Lu.", "Our PAW files hold the 4f electrons of Dy in the core, as those of a trivalent ion, so its 4f moments and levels are left out unless a method treats that shell by name."]}, "notes": ["Dy is calculated as trivalent, with its 4f electrons held in the core, so their moment and levels are left out. Its PAW file is pslibrary's, regenerated by Quantum ESPRESSO 7.5's atomic code with an added f projector that was set by agreement with VASP.", "Holding 4f in the core can leave false steps in formation energy against La and Lu, which keep it in the valence. We haven't measured them in PBE0. A frozen 4f shell overstates the lanthanides' contraction. In our r²SCAN tests against measured cells, insulators' volumes were typically 2% too large with Pr or Nd and 1 to 2% too small with Dy to Tm, against 0.5% too large with Y, La or Lu."], "structure": {"cell": {"a": 10.598}, "sites": [["Dy", "8a", 0, 0, 0], ["Dy", "24d", 0.2826, 0, 0.25], ["O", "48e", 0.0987, 0.1408, 0.6297]], "relaxed_in": "PBE0", "starting_structure": "a calculated one from the Materials Project", "before_relaxation": {"space_group": "Ia-3", "cell": {"a": 10.665}, "sites": [["Dy", "8a", 0, 0, 0], ["Dy", "24d", 0.2821, 0, 0.25], ["O", "48e", 0.0989, 0.1411, 0.6293]]}}, "values": {"volume_Å3_per_atom": 14.88, "density_g_per_cm3": 8.33, "band_gap_eV": 6.2, "least_direct_gap_eV": 6.22, "magnetic_order_without_4f_moments": "none"}, "notes_on_the_results": {"notes": ["Relaxed Dy₂O₃: space group Ia-3, 40 atoms in the primitive cell, 14.88 Å³ per atom, 8.33 g/cm³", "Neighbours: Dy1 has 6 O at 2.28 Å [DyO₆ octahedron, angles 80 to 100°]. Dy2 has 6 O (2 at 2.25, 2 at 2.26 and 2 at 2.33 Å). O has 4 Dy at 2.25 to 2.33 Å. The shortest Dy–Dy distance is 3.51 Å.", "Formation energy: −3.742 eV per atom, from hcp Dy (space group P6_3/mmc, with weak antiferromagnetic 5d moments in PBE0) and O₂ molecules.", "Magnetism: no moments. Dy's 4f moment is left out, since its 4f electrons are held in the core.", "r²SCAN had relaxed the crystal to 14.88 Å³ per atom.", "Band gap (PBE0): 6.20 eV, indirect, from a point near k = (0.5, 0, 0) to Γ. At their nearest, the two edges' k-points lie 0.30 Å⁻¹ apart. The least direct gap is 6.22 eV, at Γ. On this structure r²SCAN's gap is 4.50 eV, and its least direct gap is 4.52 eV. Here k is in the reciprocal axes of the conventional cell."]}, "run_times": {"this_calculation": ["The learned potential PET-OMat, first guess at the structure, which DFT may not use (40 atoms): 10 s on 4 vCPUs (Intel Xeon).", "Our DFT code, r²SCAN single point, 3 runs (40 atoms): from 7 s (3×3×3 k-mesh, spin-polarised) to 7 s (4×4×4 k-mesh) on 16 vCPUs (AMD EPYC), summing to 21 s.", "Our DFT code, r²SCAN single point (40 atoms, 2×2×2 k-mesh): 6 s on 4 vCPUs (AMD EPYC).", "Our DFT code, r²SCAN relaxation (40 atoms, 3×3×3 k-mesh, 6 steps): 13 s on 16 vCPUs (AMD EPYC).", "Our DFT code, PBE0 relaxation (40 atoms, 2×2×2 k-mesh, 4 steps): 3.4 min on 16 vCPUs (AMD EPYC).", "Our DFT code, r²SCAN single point with band energies, 2 runs (40 atoms, 3×3×3 k-mesh): 9 s (bands at 12 k-points) and 11 s (bands at 26 k-points) on 16 vCPUs (AMD EPYC).", "Our DFT code, PBE0 single point with band energies (40 atoms, 2×2×2 k-mesh, bands at 1 k-point): 93 s on 16 vCPUs (AMD EPYC).", "Together these used 94 vCPU-minutes."]}}